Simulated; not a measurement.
{"formula": "ScAgSn", "space_group": "F-43m", "property": "Mössbauer parameters", "of": {"nucleus": "119Sn"}, "method": {"name": "r²SCAN", "program": "dft", "known_error": "In our tests its isomer shifts missed 27 measured ones by 0.12 mm/s on average, and its splittings were typically a quarter off, and too large for tin(II)."}, "notes": ["The parameters are for atoms at rest. Velocities are for the γ ray of 23.87 keV.", "The isomer shift is against CaSnO₃ or SnO₂, from the density at the nucleus by a straight line that is fitted to the measured shifts of 27 sites. How well it ranks similar crystals hasn't been tested.", "The values leave out spin–orbit coupling."], "caution": "The crystal's structure or ground state is in some doubt; see the notes after the results.", "structure": {"cell": {"a": 6.48}, "sites": [["Sc", "4a", 0, 0, 0], ["Ag", "4c", 0.25, 0.25, 0.25], ["Sn", "4b", 0.5, 0.5, 0.5]], "relaxed_in": "r²SCAN", "starting_structure": "a calculated one from the Alexandria database"}, "values": {"sites": {"Sn": {"isomer_shift_mm_per_s": 1.66, "quadrupole_splitting_mm_per_s": 0}}}, "ground_state": {"method": "r²SCAN", "program": "dft", "energy_above_hull_meV_per_atom": 21, "magnetic_order": "none"}, "notes_on_the_results": {"notes": ["By Löwdin's projections, Sn's valence shell holds 1.50 s and 3.49 p electrons. These counts move charge from anions to cations, so they compare only between sites with like neighbours, and to about 0.03 electron. In a few test crystals an s electron was worth about +3.6 mm/s of shift, and a p electron −0.4.", "The remaining notes are on the crystal's structure and ground state.", "The crystal lies 21 meV per atom above another structure of this formula, one built by analogy with a form of LuAgSn, in space group P6_3mc.", "Another structure of this formula, a measured one (COD 4307155) in space group Ima2, lies 12 meV per atom below the crystal.", "The ground state's bands, in r²SCAN, touch or overlap only slightly, and that functional can close a real gap."]}, "run_times": {"this_property": ["r²SCAN single point with electric field gradients, 2 runs (3 atoms): 22 s (18×18×18 k-mesh) and 52 s (25×25×25 k-mesh) on 4 vCPUs (Intel Xeon).", "r²SCAN single point (3 atoms, 15×15×15 k-mesh): 18 s on 4 vCPUs (Intel Xeon).", "Together these used 6.1 vCPU-minutes."]}}